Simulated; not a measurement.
{"fragment": "CuCp", "formula": "CuC5H5", "abbreviations": {"Cp": "cyclopentadienyl, C5H5"}, "face": "Cu(111)", "about": "Part of a network of reactions for the thermal atomic layer deposition of Cu on itself. The slab was cut from the crystal at rev-vdW-DF2's lattice (a = 3.608 Å), and is 6.2 Å thick, with its lowest 50% of atoms held. In rev-vdW-DF2's tests of this slab with Cl, CO and an adatom, a finer k-mesh than the energies' moved an energy of adsorption by up to 0.02 eV (1.4%), a wider cell (where the site was the same) by 0.03 eV (2.2%), and more held layers by 0.04 eV (3.0%), where the percentages are of those energies' mean size.", "method": "Plane-wave PAW DFT. rev-vdW-DF2 made the structures and vibrations, from starts that learned potentials proposed, and r²SCAN+rVV10, optB88-vdW and RPBE are single points on those structures. optB88-vdW is close kin to rev-vdW-DF2, so their agreement shows little, and RPBE has no dispersion, so it binds large fragments too weakly. A star marks what is adsorbed. Each fragment is alone in its cell on a clean face, where a film that grows is crowded and rough. Energies are electronic, with no zero-point energy unless they say so. The slab is Cu64, with its lowest 32 atoms held, in a cell of 0.90 nm² by 22.5 Å, with a dipole correction. Its k-mesh is 2×2 shifted for structures and 4×4 shifted for energies, which are extrapolated from a Gaussian smearing of 0.2 eV. Each energy had a search for lower electronic states. rev-vdW-DF2's also tested for a magnet, and the other methods have spin only where it found one. Free molecules and solids were relaxed in rev-vdW-DF2 too, in cells and meshes of their own, and each method has one cutoff for them and the slab. Atoms count as bonded within 1.22 times the sum of their covalent radii plus 0.1 Å, and hollows of different stacking aren't told apart. Wavenumbers are with the slab held still, so by the reduced mass the stretch of a bond to one of its atoms is too low, by up to about half where that atom is much the lighter.", "search": "The learned potential PET-MAD relaxed 112 starts, which were made by docking it at random sites. It then tried 96 changes to the lowest. Another learned potential relaxed 144 more starts. DFT relaxed 5 of the proposed structures.", "known_errors": ["Against 9 binding energies of H, O and small molecules on Ru, Rh and Ir, derived from measurements, the mean absolute error was 0.33 eV (29% of the mean size) in rev-vdW-DF2, 0.49 (43%) in r²SCAN+rVV10, 0.33 (29%) in optB88-vdW and 0.29 (25%) in RPBE. In rev-vdW-DF2, all of them were too strong. RPBE's error is mostly that of NH₃ and two alkanes, which it binds too weakly or not at all. In rev-vdW-DF2, 7 differences between them of over 0.2 eV (0.61 on average) were 25% off, and 100% had the right sign. So rev-vdW-DF2 missed our pass mark (0.2 eV and 25%, with differences under 50% off and 85% right in sign). Trends between faces are barely tested. No measured case had a halogen, a precursor or a large ligand, or was on Mo or a compound.", "In all 26 whole reactions that were checked against tabulated enthalpies (of metal halides, carbonyls and RuO₄), all four methods put the way from the gaseous precursor to the film too far uphill, by a mean 1.6 to 1.9 eV a molecule (47% to 57% of the mean size). Their spread doesn't show this error, and how it's shared among the steps is unknown.", "A random 75 early fragments were searched again, about three times as hard and from another seed. In rev-vdW-DF2 that found a state over 0.1 eV lower (3% of a mean formation energy) in 6 of them, by at most 0.8 eV. The larger ones among them had had about 50 to 65 starts on PET-MAD, where later ones have 112."], "formation_energy_eV": {"reaction": "Cu(solid) + 5 CH4(g) → Cu(Cp)* + 7.5 H2(g)", "rev-vdW-DF2": 5.83, "r²SCAN+rVV10": 6.38, "optB88-vdW": 5.76, "RPBE": 6.9, "range": "1.14 eV, 18% of their mean size (0.62 eV without RPBE)", "signs": "agree"}, "in_rev-vdW-DF2": {"bonded": "Cu to 3 Cu", "bonds_to_the_slab_Å": {"Cu1–Cu(s)": [2.39, 2.39, 2.39]}, "own_bonds_Å": {"Cu1–C2": 2.19, "Cu1–C4": 2.19, "C2–C4": 1.43, "Cu1–C6": 2.19, "C4–C6": 1.43, "Cu1–C8": 2.19, "C6–C8": 1.43, "Cu1–C10": 2.19, "C2–C10": 1.43, "C8–C10": 1.43}, "bader_charge_e": 0.01, "bader_charges_e": {"Cu1": 0.29, "C2": -0.11, "C4": -0.11, "C6": -0.11, "C8": -0.11, "C10": -0.11}, "work_function_eV": {"clean": 5.02, "with_it": 4.72}, "d_band_centre_of_the_bonded_atoms_when_clean_eV": -2.44, "largest_move_of_a_slab_atom_Å": 0.04, "wavenumbers_cm-1": "34 36 42 90 90 126 205 207 318 580 581 761 765 766 815 815 860 861 992 993 1032 1033 1105 1244 1304 1305 1404 1406 3133 3134 3147 3148 3158", "poses_and_their_eV_above_it_on_the_structures_mesh": [["Cu to 3 Cu", 0.0], ["Cu to 3 Cu; C to 1 Cu", 0.11]], "structure_Å": "Cu1 0.00 0.00 1.84; C2 -0.47 -1.11 3.67; H3 -0.91 -2.11 3.68; C4 0.93 -0.81 3.66; H5 1.74 -1.53 3.66; C6 1.06 0.61 3.66; H7 2.00 1.16 3.66; C8 -0.24 1.19 3.67; H9 -0.48 2.25 3.68; C10 -1.19 0.12 3.68; H11 -2.27 0.23 3.70; Cu(s) 0.00 -1.51 -0.02; Cu(s) -1.31 0.75 -0.01; Cu(s) 1.30 0.75 -0.02"}, "run_times": ["a search for a fragment's poses with the learned potential PET-MAD (75 atoms): 549 s on 16 vCPUs (AMD EPYC).", "relaxations with a learned potential, and not DFT (75 atoms): 26 s on one shared H100.", "rev-vdW-DF2 relaxation of a slab, 6 runs (64 to 75 atoms): 33 to 753 s each on 16 vCPUs (AMD EPYC, Intel Xeon).", "rev-vdW-DF2 single point on a slab, with a search for lower electronic states, 3 runs (64 to 75 atoms): 61 to 570 s each on 16 vCPUs (AMD EPYC, Intel Xeon).", "r²SCAN+rVV10 single point on a slab, with a search for lower electronic states, 2 runs (64 to 75 atoms): 156 to 177 s each on 16 vCPUs (AMD EPYC).", "optB88-vdW single point on a slab, with a search for lower electronic states, 2 runs (64 to 75 atoms): 51 to 65 s each on 16 vCPUs (AMD EPYC).", "RPBE single point on a slab, with a search for lower electronic states, 2 runs (64 to 75 atoms): 42 to 64 s each on 16 vCPUs (AMD EPYC).", "rev-vdW-DF2 force constants of an adsorbate by finite differences in the DFT code, 2 runs (75 atoms): 492 to 1,297 s each on 16 vCPUs (AMD EPYC, Intel Xeon)."]}